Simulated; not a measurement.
{"material": "amorphous Ni₆₃Si₂₈Cu₉", "nominal_atomic_percent": {"Cu": 9.0, "Ni": 63.0, "Si": 28.0}, "how_its_cells_were_made": "The learned potential PET-MAD-S 1.6 cooled 6 melts of about 100 atoms (starting temperature 1700 to 1900 K) at 18 to 62 K/ps, with its pressure corrected to DFT's, to 45% of their starting temperature, and then to 300 K in a few ps. VASP, in r²SCAN at one k-point, without spin, then relaxed each glass's atoms and volume at 0 K. So fast a quench leaves more disorder than a real glass has, and the composition may really crystallise or unmix.", "cell": "Number 1 of 6. One cell's values scatter about the glass's.", "atoms_in_the_cell": {"Cu": 8, "Ni": 62, "Si": 28}, "structure": {"method": "A learned potential's quench, relaxed in r²SCAN by VASP.", "cubic_cell_side_angstrom": 10.265, "positions_angstrom": {"Cu": [[2.58, 8.55, 9.68], [7.53, 7.27, 4.38], [4.84, 8.72, 1.01], [8.54, 1.02, 5.21], [5.96, 8.78, 3.09], [8.98, 3.93, 4.21], [3.27, 5.63, 5.63], [4.68, 6.54, 3.83]], "Ni": [[8.3, 5.8, 2.59], [8.86, 6.37, 0.34], [3.14, 9.6, 7.46], [5.4, 1.43, 8.93], [2.79, 10.12, 1.38], [2.3, 3.51, 6.48], [6.58, 8.13, 6.91], [0.88, 3.55, 2.64], [8.27, 6.43, 6.6], [3.36, 5.13, 7.96], [0.97, 8.37, 3.94], [5.01, 4.61, 2.13], [0.44, 2.67, 8.04], [7.07, 4.82, 0.65], [9.59, 1.71, 3.08], [6.95, 0.76, 3.24], [1.95, 7.21, 7.59], [7.38, 10.25, 8.06], [3.89, 6.66, 1.37], [9.58, 2.09, 0.6], [7.74, 8.22, 1.54], [4.38, 4.59, 10.06], [1.97, 1.46, 3.22], [10.17, 4.74, 6.5], [5.09, 2.49, 3.12], [5.77, 5.59, 8.02], [1.27, 0.44, 9.22], [7.27, 4.32, 6.4], [3.41, 8.54, 3.22], [1.2, 3.73, 0.2], [6.33, 7.07, 10.05], [4.3, 7.32, 7.05], [3.26, 4.1, 3.7], [4.95, 3.73, 5.65], [2.03, 6.14, 9.98], [5.37, 0.94, 5.03], [5.05, 8.99, 8.9], [5.16, 0.78, 1.1], [10.08, 6.42, 8.45], [2.85, 2.63, 8.91], [8.24, 8.04, 8.69], [9.75, 0.57, 7.31], [4.89, 8.74, 5.23], [0.4, 9.91, 1.93], [9.17, 10.04, 9.88], [7.28, 1.42, 0.18], [7.5, 3.0, 2.31], [6.92, 3.47, 8.9], [6.56, 4.93, 4.02], [9.99, 6.17, 4.26], [8.84, 8.84, 6.31], [3.96, 1.65, 6.9], [2.23, 6.29, 3.43], [0.56, 5.82, 1.7], [6.73, 2.0, 6.86], [3.4, 2.62, 1.24], [1.03, 9.21, 6.28], [8.82, 9.34, 3.64], [0.5, 2.36, 5.27], [2.85, 0.01, 5.04], [0.28, 7.99, 0.17], [9.3, 4.14, 9.37]], "Si": [[4.21, 0.38, 3.12], [3.37, 2.23, 4.81], [1.9, 7.9, 1.7], [0.45, 0.22, 4.43], [1.76, 1.15, 6.99], [5.72, 2.95, 0.72], [7.04, 9.53, 5.13], [5.35, 10.15, 7.02], [2.73, 7.91, 5.41], [6.9, 9.44, 10.11], [8.46, 0.29, 1.71], [1.23, 4.54, 4.66], [5.89, 6.16, 5.83], [9.72, 7.63, 2.4], [1.26, 4.7, 8.39], [6.22, 6.52, 2.04], [7.84, 5.7, 8.73], [1.41, 1.6, 0.98], [3.53, 0.5, 9.61], [2.7, 4.76, 1.56], [0.13, 7.12, 6.2], [6.84, 2.74, 4.59], [8.93, 2.85, 6.58], [9.27, 4.16, 1.39], [0.15, 8.77, 8.31], [8.64, 1.88, 8.78], [4.87, 3.45, 7.93], [4.17, 6.83, 9.27]]}}, "density": {"method": "The volume that VASP's r²SCAN gave after the learned potential's quench.", "known_error": "Against 31 measured amorphous metals it was 3% high on average, and its root-mean-square error in a change was 9%.", "g_per_cm3": 7.57}, "resistivity": {"method": "Calculated by the Kubo–Greenwood formula, in r²SCAN without spin, by our plane-wave PAW DFT code, at 500 eV on a shifted 3×3×3 mesh. The formula's delta function is broadened to a half-width of 0.1 eV at 1/e of its height. The conductivity is averaged over the axes. The structure is VASP's relaxed one, with no thermal motion, so the temperature enters only by the Fermi function. Spin–orbit coupling, localisation beyond the cell, and a real sample's impurities, voids and surfaces are left out.", "known_error": "It narrowly missed our bar on 93 measured amorphous metals with under 40% of Mn, Fe and Co. It was about 10% low on average, and the root-mean-square error of the logarithm was 26% (32% among films), against 53% for one constant. By a split made afterwards, the 71 that are based on transition metals give 21% against 28%, with 83% of clearly different pairs in the right order, where our bar is 85%. All ten that measure over 300 µΩ cm came out at 0.4 to 0.7 of that. Only one of the 93 held nitrogen, and none was a boride or phosphide of an early transition metal.", "cautions": ["Some of these results are doubtful; see the notes after them."], "at_300_k_microohm_cm": 128.0, "at_other_broadenings_microohm_cm": {"0.05 eV": 125.0, "0.2 eV": 131.0, "0.4 eV": 141.0}, "notes_on_the_results": {"cautions": ["In this cell, Bragg reflections are stronger than in most of our glasses, and such partial order can lower the resistivity.", "Among the checked alloys that were calculated at 100 to 200 µΩ cm, one constant did as well as this method (22%), so a small difference from another such alloy may not be real."]}}, "density_of_states": {"method": "Our sums over the same levels, in r²SCAN without spin, by our plane-wave PAW DFT code, each broadened by exp(−x²/s²) with s = 0.15 eV, and counting both spins.", "known_error": "It wasn't checked against measurements. A measured Sommerfeld coefficient is larger than the bare one, by the electrons' coupling to vibrations and spins.", "at_the_fermi_level_per_ev_and_atom": 0.49}, "run_times": ["r²SCAN ground state and Kubo–Greenwood sums in our DFT code (98 atoms): 187 s on 16 vCPUs (AMD EPYC)."]}